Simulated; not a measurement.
{"formula": "Li2Cr2Si4O11", "space_group": "P-1", "property": "relaxed structure and formation energy", "method": {"name": "r²SCAN+U (U = 1 eV on Cr)", "program": "dft", "known_error": "On oxides and halides with a U in our tests, it missed measured formation enthalpies by 0.03 eV per atom and volumes by 1% on average. Its competing phases and elements may have used any of our builds. Put on one zero, their energies agreed within 0.13 meV per atom in nine of ten, but about one magnetic run in fifty ended in another state."}, "notes": ["The hull is built from a list of measured and predicted phases of these elements, in the same method. Most of those were relaxed by a learned potential and then loosely by DFT, which in a few left the potential's cell as it was.", "The energies of the metals with a U, and of O₂, F₂ and Cl₂, each have a shift that is fitted to measured formation enthalpies.", "A label such as Li1 counts that element's sites, in the structure's order.", "The formation energy is relative to bcc Li, Cr's fitted energy, diamond Si and O₂'s fitted energy.", "Our list of phases has no other structure of this formula, so none was compared.", "The relaxed crystal is itself among the listed phases, one from the Materials Project.", "Its gap is called direct or indirect in the zone of the magnetic cell, which is twice as large as the crystal's primitive cell and folds its bands.", "In our tests on oxides, the gap in r²SCAN with a U missed measured ones by 0.5 eV on average, and was about as often too wide as too narrow.", "r²SCAN+U can choose the wrong magnetic order, or give one to a crystal that really has none."], "caution": "Some of these results are doubtful; see the notes after them.", "values": {"formation_energy_eV_per_atom": -2.738, "energy_above_hull_meV_per_atom": 51, "band_gap_eV": 2.4, "gap_is_direct": false, "least_direct_gap_eV": 2.46, "density_g_per_cm3": 3.16, "volume_Å3_per_atom": 11.22, "magnetic_order": "antiferromagnetic", "kind_of_order_is_decided_in_this_method": true, "net_moment_μB_per_formula_unit": 0.0, "dimensions_of_bonding": 3, "is_polar": false, "nearest_neighbours_Å": {"Si–O": 1.58, "Cr–O": 1.98, "Li–O": 1.99}, "neighbours": {"Li1": "6 O (4 at 2.01 to 2.28 and 2 at 2.57 to 2.77 Å) [1 more O at 3.31 Å]", "Li2": "5 O at 1.99 to 2.26 Å [distorted LiO₅ square pyramid]", "Cr1": "6 O (4 at 2.01 to 2.08, 1 at 2.44 and 1 at 2.87 Å) and 2 Li at 2.86 and 2.94 Å [CrO₆ octahedron, uneven bonds, angles 77 to 102°; 2 more O at 3.43 to 3.51 Å]", "Cr2": "6 O (4 at 1.98 to 2.08 and 2 at 2.44 to 2.70 Å) [CrO₆ octahedron, uneven bonds, angles 81 to 104°]", "Si1, Si2, Si3 and Si4": "4 O at 1.58 to 1.67 Å [SiO₄ tetrahedron, angles 102 to 118°]", "O1, O3 and O10": "2 Si at 1.63 to 1.67 Å (131 to 134° apart) and 1 Li at 2.07 to 2.21 Å", "O2": "1 Si at 1.60 Å and 3 Cr (1 at 2.01, 1 at 2.05 and 1 at 2.87 Å)", "O4 and O8": "1 Si at 1.60 Å, 1 Li at 2.01 to 2.22 Å and 2 Cr (1 at 2.00 to 2.03 and 1 at 2.44 to 2.70 Å)", "O5": "1 Si at 1.62 Å, 2 Li at 1.99 and 2.05 Å and 1 Cr at 2.04 Å", "O6 and O11": "2 Si at 1.63 to 1.67 Å (132 to 137° apart) and 1 Li at 2.57 to 2.77 Å", "O7": "1 Si at 1.58 Å, 1 Cr at 1.98 Å (Si–O–Cr 176°) and 2 Li at 2.26 and 2.28 Å", "O9": "1 Si at 1.61 Å and 3 Cr (2 at 2.08 and 1 at 2.44 Å)"}, "shortest_distances_of_other_pairs_Å": {"Li–Si": 2.64, "Si–Si": 3.0, "Cr–Cr": 3.1, "Li–Li": 3.16, "Cr–Si": 3.21}, "lowest_mixture_of_other_formulas": [{"formula": "LiCrSi2O6", "space_group": "C2/c", "share_of_atoms": 0.702, "formation_energy_eV_per_atom": -2.85}, {"formula": "Li2Si2O5", "space_group": "Ccc2", "share_of_atoms": 0.158, "formation_energy_eV_per_atom": -2.916, "structure_is_from": "the Materials Project"}, {"formula": "SiO2", "space_group": "P3_221", "share_of_atoms": 0.105, "formation_energy_eV_per_atom": -3.12, "structure_is_from": "the Materials Project"}, {"formula": "Cr", "share_of_atoms": 0.035}], "energy_above_that_mixture_meV_per_atom": 51}, "structure": {"cell": {"a": 7.077, "b": 7.774, "c": 8.685, "alpha": 97.53, "beta": 103.1, "gamma": 109.86}, "sites": [["Li", "2i", 0.1308, 0.2798, 0.2084], ["Li", "2i", 0.3375, 0.7528, 0.8447], ["Cr", "2i", 0.1369, 0.8924, 0.5946], ["Cr", "2i", 0.3872, 0.1137, 0.3858], ["Si", "2i", 0.0167, 0.7133, 0.2114], ["Si", "2i", 0.2604, 0.113, 0.9648], ["Si", "2i", 0.2793, 0.4758, 0.6055], ["Si", "2i", 0.4485, 0.7116, 0.2296], ["O", "2i", 0.1051, 0.2328, 0.9471], ["O", "2i", 0.1138, 0.8928, 0.3602], ["O", "2i", 0.1496, 0.4632, 0.745], ["O", "2i", 0.1519, 0.3104, 0.4459], ["O", "2i", 0.1691, 0.913, 0.8368], ["O", "2i", 0.1937, 0.6416, 0.1691], ["O", "2i", 0.3238, 0.1103, 0.1507], ["O", "2i", 0.3315, 0.6873, 0.5867], ["O", "2i", 0.4298, 0.1007, 0.6277], ["O", "2i", 0.4803, 0.2495, 0.9331], ["O", "2i", 0.5011, 0.4599, 0.7059]], "relaxed_in": "r²SCAN+U (U = 1 eV on Cr)", "before_relaxation": {"source": "a calculated one from the Materials Project", "space_group": "P-1", "cell": {"a": 7.134, "b": 7.827, "c": 8.82, "alpha": 98.55, "beta": 102.04, "gamma": 108.54}, "sites": [["Li", "2i", 0.1211, 0.2812, 0.2012], ["Li", "2i", 0.3489, 0.755, 0.8466], ["Cr", "2i", 0.1353, 0.8861, 0.5996], ["Cr", "2i", 0.3804, 0.119, 0.3858], ["Si", "2i", 0.0213, 0.7173, 0.2192], ["Si", "2i", 0.2571, 0.114, 0.9642], ["Si", "2i", 0.2749, 0.4736, 0.603], ["Si", "2i", 0.4557, 0.7197, 0.2323], ["O", "2i", 0.1023, 0.2359, 0.9397], ["O", "2i", 0.1056, 0.8988, 0.365], ["O", "2i", 0.1351, 0.461, 0.7361], ["O", "2i", 0.1574, 0.3138, 0.4401], ["O", "2i", 0.1719, 0.9103, 0.8429], ["O", "2i", 0.2034, 0.649, 0.177], ["O", "2i", 0.313, 0.1224, 0.1507], ["O", "2i", 0.335, 0.6881, 0.5932], ["O", "2i", 0.4274, 0.0931, 0.6266], ["O", "2i", 0.4778, 0.2428, 0.932], ["O", "2i", 0.4878, 0.4496, 0.7053]]}}, "notes_on_the_results": {"notes": ["DFT reaches this structure both by itself and after a learned potential has taken the relaxation's first steps. No distortion of lower symmetry was looked for, except any that an order of spins or orbitals brings, so the crystal may be unstable against one.", "Through its 6 O, Li1 shares edges with 2 Cr and 2 Si, and corners with 2 Li (Li–O–Li 103 to 122°) and 5 Si. Through its 5 O, Li2 shares edges with 2 Cr and 2 Si, and corners with 2 Li (Li–O–Li 103 to 122°) and 3 Si. Through its 6 O, each Cr shares edges with 2 Li and 4 Cr, and corners with 6 Si. Through its 4 O, each Si shares edges with 0 to 2 Li, and corners with 1 to 3 Li, 2 to 4 Cr and 2 to 3 Si (Si–O–Si 131 to 137°).", "The lowest calculated mixture of competing phases rests on the fitted energy of Cr, with which that metal's compounds are usually off by 0.1 eV for each of its atoms, and seldom by over 0.3. Alloys and other metal-rich compounds of Cr are left out in r²SCAN+U, and one of them might lower the mixture.", "Occupations of the d shells' natural orbitals, out of 1 for each spin, with U = 1 eV on Cr: Cr1, majority 0.99 × 3, 0.94, 0.23 and minority 0.16, 0.07, 0.06, 0.04 × 2; Cr2, majority 0.99 × 3, 0.95, 0.22 and minority 0.16, 0.07, 0.06, 0.04 × 2.", "The electrons with a U may settle in several states, and this is the lowest that a search found in this cell."]}, "run_times": {"relaxation_and_ground_state": ["The learned potential PET-OMat, first guess at the structure, which DFT may not use (38 atoms): 11 s on 4 vCPUs (AMD EPYC).", "r²SCAN+U single point, 49 runs (spin-polarised): from 9 s (38 atoms, 36 k-points, light settings) to 96 s (76 atoms, 48 k-points) on 16 vCPUs, summing to 30 min.", "r²SCAN+U search for the lowest filling of the orbitals, 2 runs (38 atoms, 8 k-points, spin-polarised, light settings): 2.6 to 2.8 min each on 4 vCPUs (Intel Xeon).", "r²SCAN+U search for the lowest filling of the orbitals (76 atoms, 4 k-points, spin-polarised, light settings): 14 s on 16 vCPUs (AMD EPYC).", "r²SCAN+U relaxation, 4 runs (spin-polarised): from 38 s (38 atoms, 18 k-points, 7 steps) to 2.1 min (76 atoms, 18 k-points, 9 steps) on 16 vCPUs, summing to 4.3 min.", "r²SCAN+U single point with band energies, 2 runs (76 atoms, 48 k-points, spin-polarised): 99 s (bands at 52 k-points) and 2.4 min (bands at 68 k-points) on 16 vCPUs (Intel Xeon).", "Together these used 11 vCPU-hours."]}}